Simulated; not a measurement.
{"reaction": "GeCl3(NHtBu) → GeCl3(NH2) + Me2C=CH2", "what": "Loss of an alkene from NHtBu in (tert-butylamino)trichlorogermane, in the gas", "ligands": {"NHtBu": "tert-butylamido", "NH2": "amido"}, "about": "Each species is calculated as one uncharged molecule in vacuum, in its lowest form found, whatever its form in a real solid, liquid or vapour. Molecules are chosen to fill series, and some have never been made.", "series": ["Loss of an alkene from NHtBu in MCl3(NHtBu), in the gas", "Loss of an alkene from X in GeCl3X, in the gas", "Loss of an alkene from NHtBu in Ge(NHtBu)Z3, in the gas"], "method": {"program": "The DFT code, in Gaussian basis sets, with all electrons and scalar relativity (X2C).", "structures": "Shapes, conformers and spins were searched with the learned potential OrbMol-v2. The lowest few of each spin were then relaxed in PBE0-D3(BJ), which also gave the harmonic vibrations. That used x2c-TZVPPall on C and H, and the energies' basis on other atoms.", "energies": "Single points on those structures, each with a search for lower electronic states, in x2c-TZVPPall (quadruple zeta from K on) with added diffuse functions, and with no counterpoise correction. Open shells are unrestricted, and so is a singlet where that lowers it. Each species has the spin that is lowest in ωB97M-V, which is the main method. ωB97M(2) is a double hybrid.", "CCSD(T)": "On restricted Hartree–Fock orbitals, in x2c-TZVPPall, plus MP2's change on going to x2c-QZVPPall with added diffuse functions. Hf to Hg instead have cc-pwCVTZ-PP and cc-pwCVQZ-PP, with core potentials. The valence is correlated, with any shells just under it, and the rest is frozen. It isn't extrapolated to a complete basis.", "thermal_terms": "An ideal gas at 1 bar, of rigid rotors with PBE0-D3(BJ)'s unscaled harmonic vibrations. The entropy of modes under about 100 cm⁻¹ is damped by Grimme's formula. Only one conformer counts, so entropies and free energies of floppy molecules are rough. All the methods share these terms, and the spin–orbit shift.", "charges_and_bond_orders": "Intrinsic charges and spin populations come from the DFT code's own form of intrinsic atomic orbitals, and bond orders are Wiberg–Mayer indices in similar orbitals.", "spin_orbit_coupling": "Only degenerate radicals' first-order lowering is counted, from their PBE0 orbitals, or for a free atom from the DFT code's built-in PBE atom."}, "check_against_measurements": "This kind of step is unchecked, as the check had no such case. On 16 measured enthalpies of reductive elimination (of H2, CH4, SiH4 or a halogen, mostly from groups 13 and 14), ωB97M-V is off by a mean of 11 kJ/mol (3.7%), and passes the marks that were set beforehand.", "check_of_the_search": "Of 139 random reactions that were searched again, with 2.5 times the effort and other random starts, 0 of 263 species and 2 of 32 saddles came out over 4 kJ/mol lower. The largest fall in a barrier was 41 kJ/mol (13%). The reaction enthalpies moved by a mean of 0.1 kJ/mol (0.04%). That leaves out 1 whose repeat hadn't ended.", "products_less_reactants": {"enthalpy_at_298_K_kJ_per_mol": {"ωB97M-V": 69.6, "PBE0-D3(BJ)": 74.9, "r²SCAN-D4": 67.0, "ωB97M(2)": 72.7, "CCSD(T)": 69.8}, "agreement": "The 5 values agree on its sign. They span 8 kJ/mol, or 11% of ωB97M-V's.", "its_parts_kJ_per_mol": {"ωB97M-V electronic energy": 79.6, "spin–orbit shift": 0.0, "PBE0-D3(BJ) zero-point energy": -12.6, "heating to 298 K": 2.7}, "PBE0-D3(BJ)_entropy_at_298_K_J_per_mol_K": 191, "ωB97M-V_Gibbs_energy_at_1_bar_kJ_per_mol": {"298 K": 13, "500 K": -28, "700 K": -68}, "D3(BJ)_dispersion's_part_of_PBE0's_value_kJ_per_mol": 20.0}, "barrier": {"path": "One step, in the reactant's spin, in which a hydrogen moves from the alkyl group's second carbon to the ligand's donor atom, whose bond to that group breaks. No other mechanism was searched, and one may be faster.", "search": "It's the lowest found in 16 tries with the learned potential OrbMol-v2, refined in PBE0-D3(BJ). Only the potential's own saddle, which lies close by, was followed downhill to both sides.", "check_against_measurements": "This kind of step is unchecked, as the check had no such case. A check on 9 measured activation energies (of β-hydride elimination from alkyls of B, Al and Ga, and of the decay of SiH4, Si2H6 and GeH4) missed its marks, as only 5 gave a saddle in PBE0. With ωB97M-V added for such saddles, 9 of the same cases give one, and ωB97M-V is off by a mean of 10 kJ/mol (6.3%), and most on Si2H6, whose saddle lies under its products. Its changes between like molecules are 83% off, and too few are clear for a verdict.", "from_the_separate_reactants_to_the_saddle_without_tunnelling": {"enthalpy_at_298_K_kJ_per_mol": {"ωB97M-V": 266.5, "PBE0-D3(BJ)": 253.9, "r²SCAN-D4": 233.1, "ωB97M(2)": 270.7, "CCSD(T)": 273.0}, "agreement": "The 5 values agree on its sign. They span 40 kJ/mol, or 15% of ωB97M-V's.", "its_parts_kJ_per_mol": {"ωB97M-V electronic energy": 287.3, "spin–orbit shift": 0.0, "PBE0-D3(BJ) zero-point energy": -22.6, "heating to 298 K": 1.9}, "PBE0-D3(BJ)_entropy_at_298_K_J_per_mol_K": 17, "ωB97M-V_Gibbs_energy_at_1_bar_kJ_per_mol": {"298 K": 262, "500 K": 259, "700 K": 256}, "D3(BJ)_dispersion's_part_of_PBE0's_value_kJ_per_mol": 1.2}, "saddle_in_PBE0-D3(BJ)": {"imaginary_wavenumber_cm⁻¹": 1184, "breaking": [{"bond": "C–H", "length_Å": 1.222, "order": 0.56}, {"bond": "N–C", "length_Å": 2.39, "order": 0.25}], "forming": [{"bond": "N–H", "length_Å": 1.577, "order": 0.23}], "moving_hydrogen's_intrinsic_charge_e": 0.3, "centre's_intrinsic_charge_e": 1.09, "atoms_Å": "Ge 0.000 0.000 0.000; Cl -0.779 -0.795 1.842; Cl 0.313 2.102 0.418; Cl -1.613 -0.053 -1.420; C 4.367 -0.655 0.170; C 3.321 -1.100 1.115; C 2.925 -2.458 1.150; C 2.882 -0.160 2.164; N 1.488 -0.873 -0.401; H 4.413 -1.291 -0.712; H 4.244 0.386 -0.117; H 5.329 -0.751 0.694; H 2.447 -2.811 2.058; H 2.044 -2.132 0.368; H 3.563 -3.172 0.639; H 1.951 -0.475 2.631; H 2.791 0.860 1.797; H 3.662 -0.174 2.939; H 1.692 -0.716 -1.388"}}, "rates": {"method": "Transition-state theory for this one path, with no tunnelling or recrossing. It's capped where the step or its reverse would outrun the collisions of hard spheres 5 Å across. It's the forward rate alone, in the high-pressure limit, so a small molecule at a reactor's pressure can be far slower, and a surface far faster. The rates aren't checked against measurements, and an error of 10 kJ/mol changes one 8-fold at 300 °C. The methods share their entropies, whose error can be tenfold too, and isn't in the spread.", "200 °C": {"log10_of_the_rate_per_s": {"ωB97M-V": -15.6, "PBE0-D3(BJ)": -14.2, "r²SCAN-D4": -11.9, "ωB97M(2)": -16.1, "CCSD(T)": -16.3}, "spread_across_methods_in_powers_of_ten": 4.4, "in_ωB97M-V": {"set_by": "the saddle", "ΔH_kJ_per_mol": 267, "log10_of_the_prefactor_of_exp(−ΔH/RT)_per_s": 13.9}}, "300 °C": {"log10_of_the_rate_per_s": {"ωB97M-V": -10.4, "PBE0-D3(BJ)": -9.3, "r²SCAN-D4": -7.4, "ωB97M(2)": -10.8, "CCSD(T)": -11.0}, "spread_across_methods_in_powers_of_ten": 3.6, "in_ωB97M-V": {"set_by": "the saddle", "ΔH_kJ_per_mol": 268, "log10_of_the_prefactor_of_exp(−ΔH/RT)_per_s": 14.0}}, "400 °C": {"log10_of_the_rate_per_s": {"ωB97M-V": -6.8, "PBE0-D3(BJ)": -5.8, "r²SCAN-D4": -4.2, "ωB97M(2)": -7.1, "CCSD(T)": -7.3}, "spread_across_methods_in_powers_of_ten": 3.1, "in_ωB97M-V": {"set_by": "the saddle", "ΔH_kJ_per_mol": 268, "log10_of_the_prefactor_of_exp(−ΔH/RT)_per_s": 14.0}}}, "species": [{"species": "GeCl3(NHtBu)", "name": "(tert-butylamino)trichlorogermane", "formula": "C4H10Cl3GeN", "spin": "singlet", "starts_relaxed": {"by the learned potential": 24, "by DFT, until clearly higher": 1}, "in_PBE0-D3(BJ)": {"bonds_to_the_centre": [{"ligand": "Cl", "count": 1, "distances_Å": {"Ge–Cl": 2.143}, "bond_order": 0.83, "relaxed_force_constant_N_per_m": 238, "ligand's_intrinsic_charge_e": -0.31}, {"ligand": "Cl", "count": 2, "distances_Å": {"Ge–Cl": 2.128}, "bond_order": 0.88, "relaxed_force_constant_N_per_m": 260, "ligand's_intrinsic_charge_e": -0.29}, {"ligand": "NHtBu", "count": 1, "distances_Å": {"Ge–N": 1.79}, "bond_order": 0.93, "relaxed_force_constant_N_per_m": 357, "ligand's_intrinsic_charge_e": -0.22}], "angles_degrees": {"Cl–Ge–Cl": [105, 108], "Cl–Ge–N": [106, 112, 117]}, "centre's_charge_e": {"intrinsic": 1.11, "Bader": 2.04}, "dipole_moment_D": 3.14, "highest_filled_level_eV": -7.64, "orbital_gap_eV": 6.15, "zero_point_energy_kJ_per_mol": 375.4, "entropy_at_298_K_J_per_mol_K": 472, "strongest_harmonic_infrared_bands_[cm⁻¹,km/mol]": [[437, 158], [512, 51], [1001, 44], [1257, 118], [3045, 44]], "atoms_Å": "Ge 0.000 0.000 0.000; Cl -0.989 -0.101 1.898; Cl -0.638 1.778 -0.981; Cl -0.722 -1.671 -1.100; C 4.050 -0.708 0.206; C 2.685 -0.707 0.885; C 2.161 -2.131 0.986; C 2.797 -0.087 2.275; N 1.788 0.079 0.024; H 3.983 -1.154 -0.787; H 4.431 0.311 0.100; H 4.771 -1.274 0.799; H 2.848 -2.736 1.579; H 1.187 -2.166 1.482; H 2.063 -2.583 -0.001; H 1.828 -0.075 2.776; H 3.161 0.941 2.210; H 3.496 -0.652 2.895; H 2.100 1.033 -0.100"}}, {"species": "GeCl3(NH2)", "name": "aminotrichlorogermane", "formula": "H2Cl3GeN", "spin": "singlet", "starts_relaxed": {"by the learned potential": 24, "by DFT, until clearly higher": 4}, "in_PBE0-D3(BJ)": {"bonds_to_the_centre": [{"ligand": "Cl", "count": 1, "distances_Å": {"Ge–Cl": 2.138}, "bond_order": 0.84, "relaxed_force_constant_N_per_m": 249, "ligand's_intrinsic_charge_e": -0.31}, {"ligand": "Cl", "count": 2, "distances_Å": {"Ge–Cl": 2.12}, "bond_order": 0.89, "relaxed_force_constant_N_per_m": 270, "ligand's_intrinsic_charge_e": -0.28}, {"ligand": "NH2", "count": 1, "distances_Å": {"Ge–N": 1.799}, "bond_order": 0.92, "relaxed_force_constant_N_per_m": 350, "ligand's_intrinsic_charge_e": -0.27}], "angles_degrees": {"Cl–Ge–Cl": [107, 111], "Cl–Ge–N": [108, 115]}, "centre's_charge_e": {"intrinsic": 1.14, "Bader": 2.05}, "dipole_moment_D": 2.3, "highest_filled_level_eV": -8.66, "orbital_gap_eV": 7.01, "zero_point_energy_kJ_per_mol": 79.5, "entropy_at_298_K_J_per_mol_K": 373, "strongest_harmonic_infrared_bands_[cm⁻¹,km/mol]": [[434, 72], [451, 86], [574, 190], [3555, 37], [3656, 36]], "atoms_Å": "Ge 0.000 0.000 0.000; Cl -0.791 1.861 -0.691; Cl 0.526 0.261 2.037; Cl 1.718 -0.424 -1.166; N -1.116 -1.406 -0.116; H -1.947 -1.304 0.452; H -1.380 -1.628 -1.067"}}, {"species": "Me2C=CH2", "name": "isobutene", "formula": "C4H8", "smiles": "C=C(C)C", "spin": "singlet"}], "run_times": ["search over shapes, conformers and spins, with the learned potential OrbMol-v2, 3 runs (7 to 19 atoms): 18 to 144 s each on 4 vCPUs (AMD EPYC, Intel Xeon).", "PBE0-D3(BJ) relaxations and vibrations, in the DFT code (19 atoms): 330 s on 8 vCPUs (AMD EPYC).", "single points in four functionals, with PBE0's charges and bond orders, in the DFT code, 2 runs (19 atoms): 159 to 190 s each on 8 vCPUs (AMD EPYC).", "PBE0-D3(BJ) relaxations and vibrations, in the DFT code, 2 runs (7 to 12 atoms): 16 to 306 s each on 4 vCPUs (AMD EPYC).", "single points in four functionals, with PBE0's charges and bond orders, in the DFT code, 2 runs (7 to 12 atoms): 53 to 87 s each on 4 vCPUs (AMD EPYC).", "CCSD(T) in a triple-zeta basis, and MP2 in a quadruple-zeta one, in the DFT code, 2 runs (19 atoms): 446 to 743 s each on 32 vCPUs (AMD EPYC, Intel Xeon).", "CCSD(T) in a triple-zeta basis, and MP2 in a quadruple-zeta one, in the DFT code, 2 runs (7 to 12 atoms): 16 to 36 s each on 8 vCPUs (AMD EPYC).", "search for the saddle point, with the learned potential OrbMol-v2 (19 atoms): 412 s on 4 vCPUs (AMD EPYC).", "PBE0-D3(BJ) saddle search and vibrations, in the DFT code (19 atoms): 164 s on 8 vCPUs (AMD EPYC)."]}